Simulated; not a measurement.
{"formula": "SrNi2Cu3", "space_group": "Cmcm", "property": "optical response and colour of a metal", "method": {"name": "r²SCAN", "program": "dft", "known_error": "In our tests on 21 metals, its reflectance near 633 nm missed the measured one by 4 percentage points in the median, but by 19 to 28 in copper, TiN and AuAl₂, and in an earlier test by 38 in VN."}, "notes": ["The spectrum is that of independent particles, without local fields or spin–orbit coupling. The free electrons' damping isn't calculated, but taken as 0.1 eV. The transitions between bands are smeared by 0.1 eV, and their lifetimes, which would smooth peaks and dips, are left out.", "A reflectance is a flat surface's at normal incidence, and the colour is that of its mirror reflection in daylight. They and ε are means over polarisations. The film is free-standing and has that mean ε, and the sunlight is AM1.5G. The sphere is far smaller than the wavelength, and a value for a range is a mean over photon energy.", "r²SCAN puts the filled d bands of Cu too high, so any transitions from them begin too low, in a true metal by some tenths of an eV.", "The lowest plasmon is taken as the first energy at which ε₁ rises through zero with an ε₂ under 2, or under 5 if that zero is sharp. The strongest peak of energy loss can lie far higher."], "values": {"unscreened_plasma_energy_of_free_electrons_eV": 3.16, "least_unscreened_plasma_energy_over_polarisations_eV": 2.33, "polarisation_of_plasmon_and_onset": "along c", "lowest_plasmon_eV": 7.91, "interband_onset_eV": null, "reflectance_percent": {"450 nm": 54, "550 nm": 54, "633 nm": 56, "650 nm": 57}, "permittivity_at_633_nm": {"ε1": -3.2, "ε2": 16}, "interband_ε2": {"0.5 eV": 73, "0.75 eV": 40, "1 eV": 30, "1.25 eV": 27, "1.5 eV": 23, "2 eV": 16, "3 eV": 11, "5 eV": 4.9}, "plasmonic_quality_−ε1/ε2_at_633_nm": 0.19, "colour_CIELAB": {"L*": 79, "a*": 0, "b*": 1, "C*": 1}, "sunlight_absorbed_by_an_opaque_piece_percent": 41, "daylight_through_a_10_nm_film_percent": 28, "width_of_hyperbolic_range_eV": 0.0, "absorption_of_a_small_sphere_in_water_um2_per_um3": {"400 to 700 nm": 19, "700 to 1350 nm": 5.4}, "mean_interband_ε2_from_800_to_2500_nm": 35}, "structure": {"cell": {"a": 9.778, "b": 7.967, "c": 4.843}, "sites": [["Sr", "4c", 0, 0.1791, 0.25], ["Ni", "8e", 0.2913, 0, 0], ["Cu", "4c", 0, 0.5673, 0.25], ["Cu", "8g", 0.2015, 0.7635, 0.25]], "relaxed_in": "r²SCAN", "starting_structure": "a calculated one from the Alexandria database"}, "ground_state": {"method": "r²SCAN", "program": "dft", "energy_above_hull_meV_per_atom": 27, "magnetic_order": "none"}, "notes_on_the_results": {"notes": ["The free electrons' plasma energy is 3.16 eV (2.3 along a, 3.1 along b and 3.9 along c). The plasmon is given for light polarised along c, where the crystal conducts best. With the transitions between bands, the lowest plasmon lies at 7.91 eV, where that polarisation's ε₁ rises through zero and ε₂, with the free electrons' part, is 1.7. By axis, the lowest plasmons are: 7.97 eV (a zero at 0.64 eV is too damped) along a, none under 8 eV along b and 7.91 eV along c.", "For light polarised along c, the ε₂ of the transitions between bands is already over 1 at 0.3 eV, the lowest energy that is looked at, so no onset is given. A clear window, in which it stays under 1 just above the plasmon, is looked for only where the plasmon lies under 5 eV.", "At 633 nm, by axis, ε is 4.6 + 17i along a, −5.7 + 17i along b and −8.5 + 16i along c. Depending on the polarisation, it reflects 47% along a, 59% along b and 63% along c, a contrast of 16 points.", "The absorption of a small sphere of it in water has no strong, clear peak between 0.5 and 5 eV, but rises to 98 μm² per μm³ by 5 eV. The sphere's plasmon needs ε₁ near −3.5 and a small ε₂.", "From 0.64 eV to 2.57 eV, ε₁ is negative for one polarisation and positive for another, and that is the widest of several such stretches. But to count as hyperbolic it has to be larger in size than ε₂ in both, and no such range is 0.05 eV wide. Within that stretch it comes nearest at 0.88 eV, where ε is 10 + 23i along a, −23 + 45i along b and −21 + 36i along c."]}, "run_times": {"this_property": ["r²SCAN single point with independent-particle optics (12 atoms, 336 k-points, 168-point k-mesh for the optics, 191 bands, k·p interpolation between the k-points): 2.6 min on 4 vCPUs (Intel Xeon)."]}}